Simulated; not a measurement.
{"formula": "Zn3BeO4", "space_group": "Pmn2_1", "property": "relaxed structure and formation energy", "method": {"name": "r²SCAN", "program": "dft", "known_error": "On oxides and halides in our tests, it missed measured formation enthalpies by 0.07 eV per atom and volumes by 1% on average. Its competing phases and elements may have used one too. Put on one zero, their energies agreed within 0.13 meV per atom in nine of ten, but about one magnetic run in fifty ended in another state."}, "notes": ["A learned potential took the relaxation's first steps, and DFT finished it. No distortion of lower symmetry was looked for, except any that an order of spins or orbitals brings, so the crystal may be unstable against one.", "The hull is built from a list of measured and predicted phases of these elements, in the same method. Most of those were relaxed by a learned potential and then loosely by DFT, which in a few left the potential's cell as it was.", "A label such as Zn1 counts that element's sites, in the structure's order.", "The formation energy is relative to hcp Zn, hcp Be and O₂ molecules.", "The gap of an oxide of Zn, Cd, In or tetravalent Sn in r²SCAN is often half the real one."], "caution": "Some of these results are doubtful; see the notes after them.", "structure": {"cell": {"a": 6.163, "b": 5.35, "c": 5.011}, "sites": [["Zn", "2a", 0, 0.1536, 0], ["Zn", "4b", 0.2476, 0.3283, 0.4979], ["Be", "2a", 0, 0.8273, 0.4966], ["O", "2a", 0, 0.1199, 0.6066], ["O", "2a", 0, 0.8229, 0.1689], ["O", "4b", 0.2231, 0.6817, 0.6047]], "relaxed_in": "r²SCAN", "before_relaxation": {"source": "a calculated one from the Alexandria database", "space_group": "Pmn2_1", "cell": {"a": 6.25, "b": 5.427, "c": 5.088}, "sites": [["Zn", "2a", 0, 0.153, 0], ["Zn", "4b", 0.2477, 0.328, 0.4979], ["Be", "2a", 0, 0.8271, 0.4966], ["O", "2a", 0, 0.1181, 0.6063], ["O", "2a", 0, 0.8226, 0.1712], ["O", "4b", 0.2219, 0.6822, 0.6045]]}}, "values": {"formation_energy_eV_per_atom": -1.948, "energy_above_hull_meV_per_atom": 23, "cohesive_energy_eV_per_atom": 4.4, "band_gap_eV": 2.22, "gap_is_direct": true, "least_direct_gap_eV": 2.22, "density_g_per_cm3": 5.41, "volume_Å3_per_atom": 10.33, "magnetic_order": "none", "dimensions_of_bonding": 3, "is_polar": true, "nearest_neighbours_Å": {"Be–O": 1.64, "Zn–O": 1.95}, "neighbours": {"Zn1": "4 O (1 at 1.96, 1 at 1.98 and 2 at 1.99 Å) [ZnO₄ tetrahedron, angles 107 to 118°]", "Zn2": "4 O (1 at 1.95, 2 at 1.97 and 1 at 1.98 Å) [ZnO₄ tetrahedron, angles 105 to 114°]", "Be": "4 O (1 at 1.64, 1 at 1.66 and 2 at 1.67 Å) [BeO₄ tetrahedron]", "O1": "1 Be at 1.66 Å and 3 Zn (2 at 1.97 and 1 at 1.98 Å)", "O2": "1 Be at 1.64 Å and 3 Zn (2 at 1.95 and 1 at 1.96 Å)", "O3": "1 Be at 1.67 Å and 3 Zn (1 at 1.97, 1 at 1.98 and 1 at 1.99 Å)"}, "shortest_distances_of_other_pairs_Å": {"Zn–Zn": 3.01, "Zn–Be": 3.04}, "lowest_mixture_of_other_formulas": [{"formula": "ZnO", "space_group": "P6_3mc", "share_of_atoms": 0.75, "formation_energy_eV_per_atom": -1.636, "structure_is_from": "the Materials Project"}, {"formula": "BeO", "space_group": "P6_3mc", "share_of_atoms": 0.25, "formation_energy_eV_per_atom": -2.978, "structure_is_from": "the Materials Project"}], "energy_above_that_mixture_meV_per_atom": 23}, "notes_on_the_results": {"notes": ["Through its 4 O, each Zn shares corners with 8 Zn (Zn–O–Zn 101 to 107°) and 4 Be. Through its 4 O, Be shares corners with 12 Zn.", "Learned potentials relaxed some other structures of this formula and put them higher, and DFT didn't calculate them, so one may still be lower. The nearest is in space group I-42m, and is estimated to lie about 15 meV per atom higher.", "The relaxed crystal is itself among the listed phases, one from Alexandria.", "No moments survive from a start with parallel spins.", "The band gap is direct, at Γ."]}, "run_times": {"relaxation_and_ground_state": ["The learned potential PET-MAD, first guess at the structure, which DFT may not use (16 atoms): 18 s on 4 vCPUs (AMD EPYC).", "r²SCAN single point, 2 runs (16 atoms): 19 s (72 k-points, spin-polarised) and 19 s (240 k-points) on 4 vCPUs (AMD EPYC).", "r²SCAN relaxation (16 atoms, 72 k-points, 5 steps): 16 s on 4 vCPUs (AMD EPYC).", "r²SCAN single point with band energies (16 atoms, 72 k-points, bands at 93 k-points): 10 s on 16 vCPUs (AMD EPYC).", "r²SCAN single point with band energies (16 atoms, 72 k-points, bands at 4 k-points): 10 s on 4 vCPUs (AMD EPYC).", "Together these used 8.1 vCPU-minutes."]}}